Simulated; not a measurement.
{"formula": "Sr3SeO6", "space_group": "R-3", "property": "elastic stiffness", "method": {"name": "r²SCAN, from the stresses under strains of about 1% with the atoms relaxed, at 0 K", "program": "dft", "known_error": "In our tests of r²SCAN on semiconductors and insulators without moments, the bulk modulus was typically 6% from the measured one (167 crystals), and the shear modulus 4%, mostly too high (57)."}, "notes": ["The constants are the independent ones, in Voigt's notation, with x along a and y in the plane of a and b.", "The first three moduli are a polycrystal's, as Hill's means of Reuss's and Voigt's bounds, and they give the sound speeds and the Debye temperature. The hydrostatic bulk modulus is a single crystal's, in the limit of zero pressure. The minimum conductivity is Cahill's estimate of what vibrations alone would carry in the same solid fully disordered, at high temperature, and isn't the crystal's.", "An elastically stable crystal can still have unstable vibrations.", "The remaining notes are on the crystal's structure and ground state.", "The crystal lies 30 meV per atom above another structure of this formula, one built by analogy with a form of Sr₃WO₆, in space group Cc.", "The gap in r²SCAN is typically 20 to 30% too narrow, by our tests."], "caution": "Some of these results are doubtful; see the notes after them.", "structure": {"cell": {"a": 5.89, "c": 13.82}, "sites": [["Sr", "3a", 0, 0, 0], ["Sr", "6c", 0, 0, 0.2571], ["Se", "3b", 0, 0, 0.5], ["O", "18f", 0.0551, 0.4578, 0.2422]], "relaxed_in": "r²SCAN", "starting_structure": "a calculated one, made by putting other elements into a structure from the Materials Project or the Crystallography Open Database and relaxing it with the learned potential PET-OMat"}, "values": {"bulk_modulus_GPa": 116, "shear_modulus_GPa": 35.6, "young_modulus_GPa": 96.8, "poisson_ratio": 0.36, "elastically_stable": true, "elastic_constants_GPa": {"C11": 183, "C12": 86.4, "C13": 78.8, "C33": 187, "C44": 38.5, "C14": -29.8, "C15": -0.1}, "density_g_per_cm3": 5.25, "hydrostatic_bulk_modulus_GPa": 116, "bulk_modulus_bounds_GPa": [116, 116], "shear_modulus_bounds_GPa": [25.5, 45.7], "universal_anisotropy_index": 4.0, "bulk_over_shear_modulus": 3.25, "young_moduli_along_x_y_z_GPa": [81.1, 81.1, 140], "linear_compressibilities_along_x_y_z_per_TPa": [2.84, 2.84, 2.96], "longitudinal_sound_speed_km_per_s": 5.57, "transverse_sound_speed_km_per_s": 2.6, "mean_sound_speed_km_per_s": 2.93, "debye_temperature_K": 363, "minimum_lattice_thermal_conductivity_W_per_m_K": 1.0}, "ground_state": {"method": "r²SCAN", "program": "dft", "energy_above_hull_meV_per_atom": 30, "magnetic_order": "none"}, "notes_on_the_results": {"notes": ["The crystal is so anisotropic that its polycrystal's shear modulus, and what follows from that, is only a rough guide."]}, "run_times": {"this_property": ["r²SCAN relaxation in a fixed cell for the elastic constants, 4 runs (10 atoms, 5×5×5 k-mesh, 4 steps): 6 to 13 s each on 16 vCPUs, summing to 35 s.", "r²SCAN relaxation in a fixed cell for the elastic constants (10 atoms, 5×5×5 k-mesh, 1 step): 8 s on 4 vCPUs (Intel Xeon).", "Together these used 9.9 vCPU-minutes."]}}